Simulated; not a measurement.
{"what": "Modifying a surface, as before an etch: added I, on a rearranged form of bare C54-TiSi₂(001)", "coverage": "8 I atoms in the cell, which is 5.1 per nm², or 1 for each (1×1) cell of the unreconstructed face", "series": "The coverage changes, through 1, 6, 8, 12 and 18 in the cell.", "method": "Plane-wave PAW DFT in our DFT code, with a smooth cutoff centred on 570 eV, a Γ-centred 3×3 mesh, a dipole correction, and Gaussian smearing of 0.2 eV, extrapolated to zero. Slabs and gases were relaxed in r²SCAN+rVV10. RPBE and rev-vdW-DF2 are single points on the r²SCAN+rVV10 structures and lattice, and of those only rev-vdW-DF2 has dispersion. The cell keeps the untreated lattice, so a modified layer can be strained. Energies have no zero-point, thermal or spin–orbit terms, and none is a barrier. Each slab's energy had a search for lower electronic states, spin-polarised ones included. Each gas is the lowest of a few shapes, in each functional's own lowest spin, which needn't be the measured ground state.", "starting_surface": "Ti₃₂Si₆₄, over 156.7 Å². The slab was cut from the bulk crystal, with 4 atomic layers. The lowest 2 are held at the bulk's places. This four-layer slab takes a slight (2×1) distortion, which is calculated and not a measured one. All that, and any count in its name, describes the surface as it was first made. A further search with nothing added, on learned potentials and then in DFT, found a rearranged form, which is the start here. Its energy against the first, in eV a cell, is -1.05 in r²SCAN+rVV10, -0.67 in RPBE and -0.69 in rev-vdW-DF2. Back bonds broken: 12 Si–Ti and 5 Si–Si. New ones: 1 Ti–Ti, 6 Si–Si and 7 Si–Ti. Atoms other than H, N, O, S and halogens that lie over 1.2 Å from the first places that they best match: 5 Si (up to 3.8 Å; 1 lifted, by up to 1.5) and 2 Ti (up to 3.9 Å). Its top, from which heights count, lies 1.5 Å above the first form's. A real surface needn't have this form.", "search": "Basin hopping with short anneals, on the learned potentials PET-MAD-XS and PET-MAD-S (1.6), which have no spin, tried 6,758 structures, with the added atoms on the surface, in its bonds and beneath it. From the lowest, 400 more were tried on another learned potential. The lowest from a search that began on the surface as it was first made was a start and a candidate too. The lowest structures at a neighbouring coverage (after a further search) and with other added elements were also tried here, first on a learned potential. The surface's own atoms could move, but none was added or lost. A structure didn't count if a molecule had come off, if two like added atoms had bonded, if one lay among the held atoms, or if it stood over 6 Å above the starting top. DFT calculated 22 of them and relaxed 8, with PET-MAD-S choosing the optimiser's steps. DFT ranked them without spin, apart from the few that had a search for lower states, and then tried 2 of the others again with spin. The lowest in this cell needn't be the real surface's form, nor one that it can reach.", "known_errors": "This surface's values haven't been checked against measurements. On elemental metals, r²SCAN+rVV10 overbound 14 measured adatoms by a mean 12% of their bonds (0.41 eV), and RPBE erred by 5%. Against nine measured enthalpies of reactions among main-group gases, the bare electronic energies were off by a mean 2% (0.16 eV) in r²SCAN+rVV10, 8% in RPBE, 5% in rev-vdW-DF2 and 2% in HSE06. Against four of tungsten's fluorides, which also lack spin–orbit coupling, r²SCAN+rVV10 overbound by a mean 7% (0.9 eV). Removal energies haven't been checked against measurements, and aren't etch rates. They can jump by several eV between coverages, with how well the hole heals. Of about 1,600 whose remaining atoms another calculation also reached, a fifth were over 10% lower with the rest in its lowest known form. RPBE's removal energies can be far below the others'. In one test each on Si, TiN and HfO₂, relaxing the slabs in RPBE at its own volume raised them by 1, 5 and 19% (up to 0.65 eV), which closed under a fifth of that difference. A second search, twice as hard and from another seed, ended over 0.05 eV a cell above or below the first in 3 of 78 plain overlayers, and in 33 of 76 rebuilt layers. Those 33 differed by a median 3% of the mean reaction energy (0.04 eV), and four by over 10%. On the same structures and one k-point, VASP differed from our DFT code by a mean 0.7% in both 173 reaction energies (0.01 eV) and 100 removal energies (0.03 eV). Lower structures can still have been missed. A rebuilt layer's shift of levels depends on the structure that its search ended in, which all the methods share. In 76 such layers a second search moved it by a mean 22% (0.24 eV) in r²SCAN+rVV10, and by up to 2 eV, with a change of sign. It moved 78 plain overlayers' shifts by a mean 4%, and seven of those by 0.05 to 0.5 eV.", "lowest_structure_in_r²SCAN+rVV10": "Back bonds broken in the cell: 15. Added atoms that lie beneath a neighbour: 0. Atoms other than H, N, O, S and halogens that lie over 1.2 Å from the starting places that they best match: 3 Si (up to 4.0 Å) and 2 Ti (up to 3.9 Å). New bonds among the surface's own atoms: 12 Si–Ti and 10 Si–Si. These changes count from the rearranged start. Of the back bonds of the surface as it was first made it breaks fewer (none), so some may only undo that rearrangement.", "reaction_energies_eV (negative is downhill)": [{"reaction": "1/2 I₂(g) → I(surface)", "mean_from_the_starting_surface": {"r²SCAN+rVV10": -2.09, "RPBE": -1.51, "rev-vdW-DF2": -2.03}, "methods_on_its_sign": "they agree", "mean_from_6_to_8_in_the_cell": {"r²SCAN+rVV10": -2.22, "RPBE": -1.63, "rev-vdW-DF2": -2.18}}, {"reaction": "I(g) → I(surface)", "mean_from_the_starting_surface": {"r²SCAN+rVV10": -3.14, "RPBE": -2.51, "rev-vdW-DF2": -3.15}, "methods_on_its_sign": "they agree"}, {"reaction": "HI(g) → I(surface) + 1/2 H₂(g)", "mean_from_the_starting_surface": {"r²SCAN+rVV10": -2.04, "RPBE": -1.47, "rev-vdW-DF2": -2.02}, "methods_on_its_sign": "they agree"}], "taking_off_an_atom": {"about": "The energy to take one atom of the surface into the gas, alone or with ligands from within 5 Å. PET-MAD-S ranked up to 12 unlike atoms that have enough within that reach, mostly with only their own and the nearest others, and DFT relaxed what the easiest of those left behind. That had no further search, so each value is an upper bound on its reaction's energy in this cell. A lone atom was taken from a modified site. Bonds and moves are net changes, since a like atom can drop into the hole. Only these products were tried.", "from_this_surface": [{"leaves_as": "TiI(g)", "its_unpaired_electrons_in_r²SCAN+rVV10": 3, "energy_eV": {"r²SCAN+rVV10": 6.18, "RPBE": 5.33, "rev-vdW-DF2": 6.49}, "methods_on_the_sign": "they agree", "bonds_cut": {"Si–Ti": 8}, "its_ligands": "It had 1 of its 1 ligand already.", "atoms_tried": 1, "largest_move_of_the_rest_Å": 0.23}], "from_the_starting_surface": [{"leaves_as": "Ti(g)", "its_unpaired_electrons_in_r²SCAN+rVV10": 4, "energy_eV": {"r²SCAN+rVV10": 6.74, "RPBE": 6.46, "rev-vdW-DF2": 7.1}, "methods_on_the_sign": "they agree", "bonds_cut": {"Ti–Ti": 1, "Si–Ti": 6}, "atoms_tried": 8, "largest_move_of_the_rest_Å": 0.59}]}, "the_modified_layer": {"about": "All in r²SCAN+rVV10, as means over each group. For the surface's own atoms, two numbers are the values before and after the modification. Bonds are judged by distance. A back bond joins two of the starting surface's atoms, other than H and terminal groups, and counts as broken once it's 25% longer or another atom has gone into it. ICOHP (more negative for a stronger covalent bond, and not a bond energy) and the bond order ICOBI come from our DFT code's own, still provisional projection, and compare only between bonds of the same elements. Bader's charges are left out where their basins are in doubt. Löwdin's depend on the projection, and show only trends.", "added_atoms": [{"atoms": "8 I, bonded to 1 Ti", "height_over_those_Å": 2.62, "Bader_charge_e": -0.46, "Löwdin_charge_e": -0.17, "I–Ti": {"length_Å": 2.621, "ICOHP_eV": -3.57, "ICOBI": 0.87}}], "lowest_and_highest_added_atom_over_the_starting_top_Å": [1.17, 1.17], "mean_distance_to_the_nearest_like_added_atom_Å": {"I": 4.74}, "the_surface's_atoms": [{"atoms": "8 Ti, bonded to 1 I of the added atoms", "rise_Å": 0.12, "Bader_charge_e": [1.25, 1.35], "change_of_Löwdin_charge_e": -0.04, "back_bonds_an_atom": {"before": 6.8, "kept": 5.9, "broken": 0.9, "new": {"Si": 2.4}}, "kept_back_bonds": {"to": "Si, Ti", "length_Å": [2.634, 2.746], "ICOHP_eV": [-1.9, -1.5], "ICOBI": [0.407, 0.308]}}], "broken_back_bonds_in_the_cell": 15}, "levels_eV": {"work_function_before_and_after": {"r²SCAN+rVV10": [4.5, 5.38], "RPBE": [4.3, 5.12], "rev-vdW-DF2": [4.58, 5.37]}, "its_change": {"r²SCAN+rVV10": 0.88, "RPBE": 0.82, "rev-vdW-DF2": 0.79}}, "other_structures": {"others_that_r²SCAN+rVV10_relaxed_to_within_0.01_to_0.2_eV_a_cell": 0}, "structure": {"about": "Relaxed in r²SCAN+rVV10, in Cartesian Å, and without its 48 deepest atoms.", "cell": [[12.547, 0.0, 0.0], [-1.763, 12.492, 0.0], [0.0, 0.0, 26.0]], "added": ["I 1.37 7.03 11.15", "I 5.83 8.58 11.15", "I 0.46 2.35 11.15", "I 4.94 3.91 11.15", "I 9.42 5.46 11.15", "I 2.27 11.71 11.15", "I 8.52 0.78 11.15", "I 10.33 10.15 11.15"], "others": ["Ti 1.36 7.03 8.53", "Ti 4.94 3.90 8.53", "Ti 0.45 2.34 8.53", "Ti 5.85 8.59 8.53", "Ti 9.42 5.47 8.53", "Ti 2.27 11.71 8.53", "Ti 8.52 0.78 8.53", "Ti 10.33 10.15 8.53", "Si 0.53 9.50 8.34", "Si 10.25 2.99 8.34", "Si 8.59 7.94 8.34", "Si 11.26 0.13 8.34", "Si -0.48 12.36 8.34", "Si 7.58 10.80 8.34", "Si 6.68 6.12 8.34", "Si 5.02 11.06 8.34", "Si -0.38 4.81 8.34", "Si 5.77 1.43 8.34", "Si 11.16 7.68 8.34", "Si 7.68 3.25 8.34", "Si 2.19 4.56 8.34", "Si 3.20 1.69 8.34", "Si 3.10 9.24 8.34", "Si 4.11 6.37 8.34", "Ti 3.60 7.81 6.30", "Ti 6.27 0.00 6.30", "Ti 10.76 1.56 6.30", "Ti 2.70 3.12 6.30", "Ti 7.18 4.68 6.30", "Ti 0.03 10.93 6.30", "Ti 11.67 6.25 6.30", "Ti 8.09 9.37 6.30", "Si 0.91 8.31 6.27", "Si 6.30 7.30 6.27", "Si 0.91 1.05 6.27", "Si 1.82 5.74 6.27", "Si 0.00 3.63 6.27", "Si 8.97 6.75 6.27", "Si 9.88 4.18 6.27", "Si 7.21 11.98 6.27", "Si 5.39 9.88 6.27", "Si 8.06 2.07 6.27", "Si 9.87 11.44 6.27", "Si 5.39 2.62 6.27", "Si 3.58 0.51 6.27", "Si 10.79 8.86 6.27", "Si 4.48 5.19 6.27", "Si 2.72 10.42 6.27"]}, "run_times": ["r²SCAN+rVV10 relaxation of the starting surface in our DFT code, with other functionals' single points, 2 runs (96 atoms): 1,681 to 2,673 s each on 16 vCPUs (AMD EPYC, Intel Xeon).", "r²SCAN+rVV10 relaxations of a gas in our DFT code, with other functionals' single points, 6 runs (1 to 2 atoms): 29 to 2,427 s each on 8 vCPUs (AMD EPYC).", "r²SCAN+rVV10 relaxations with the treatment undone, in our DFT code (96 atoms): 154 s on 32 vCPUs (AMD EPYC 9755).", "r²SCAN+rVV10 relaxations of the surfaces that products leave behind, in our DFT code, with other functionals' single points, 2 runs (95 to 102 atoms): 1,716 to 4,772 s each on 32 vCPUs (AMD EPYC, Intel Xeon).", "basin hopping on the learned potentials PET-MAD-XS and PET-MAD-S (1.6), 5 runs (104 atoms): 1,672 to 2,116 s each on 16 vCPUs (AMD EPYC).", "random changes to structures, with no calculation, 2 runs: 7 to 10 s each on 4 vCPUs (AMD EPYC).", "relaxations with a learned potential, and not DFT, 4 runs (104 atoms): 1 to 25 s each on one shared H100.", "r²SCAN+rVV10 relaxations of a coverage's candidates in our DFT code, with other functionals' single points, 2 runs (104 atoms): 2,322 to 11,507 s each on 32 vCPUs (Intel Xeon)."]}